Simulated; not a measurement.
{"formula": "Ni5SnGe", "space_group": "P4/mmm", "property": "electric field gradients and quadrupole couplings", "method": {"name": "r²SCAN", "program": "our DFT code", "known_error": "In our tests on 74 crystals, 83 quadrupole couplings of various elements lay typically 10% from the measured ones, and within 25% four times in five, though small ones can be far off."}, "notes": ["The gradients are for atoms at rest. Vzz is the tensor's principal value of largest size. A coupling is the size of eQVzz/h, for the isotope's tabulated quadrupole moment Q (Stone, IAEA, INDC(NDS)-0833, 2021). A site's number counts its element's sites in the structure's order.", "Spin–orbit coupling is left out, which can move the gradients at and beside Sn. In our tests it moved some heavy elements' by next to nothing, and Bi's in Bi₂Se₃ by over half."], "caution": "Some of these results are doubtful; see the notes after them.", "structure": {"cell": {"a": 3.731, "c": 6.42}, "sites": [["Ni", "1a", 0, 0, 0], ["Ni", "4i", 0, 0.5, 0.2824], ["Sn", "1c", 0.5, 0.5, 0], ["Ge", "1b", 0, 0, 0.5]], "relaxed_in": "r²SCAN", "starting_structure": "a calculated one from the Alexandria database"}, "values": {"sites": {"Ni1": {"Vzz_1e21_V_per_m2": -3.17, "asymmetry": 0.0, "isotope": "61Ni", "quadrupole_coupling_size_MHz": 12.4, "highest_NQR_line_MHz": 6.21}, "Ni2": {"Vzz_1e21_V_per_m2": -1.17, "asymmetry": 0.02, "isotope": "61Ni", "quadrupole_coupling_size_MHz": 4.58, "highest_NQR_line_MHz": 2.29}, "Sn": {"Vzz_1e21_V_per_m2": -3.28, "asymmetry": 0.0}, "Ge": {"Vzz_1e21_V_per_m2": 1.75, "asymmetry": 0.0, "Vzz_axis": "along c", "isotope": "73Ge", "quadrupole_coupling_size_MHz": 8.3, "highest_NQR_line_MHz": 1.38}}}, "ground_state": {"method": "r²SCAN", "program": "our DFT code", "energy_above_hull_meV_per_atom": 57, "magnetic_order": "none"}, "notes_on_the_results": {"notes": ["By Löwdin's projections, Ge's p orbital along the axis of Vzz holds 1.12 electrons, and the two across it 1.12 each on average. These counts move charge from anions to cations, so they compare only between sites with like neighbours, and to about 0.03 electron. In our tests an imbalance of under 0.2 electron followed the gradient poorly.", "The gradient at Ni1 and Ni2 is less sure than the known error says. In our repeats of gradients over 0.3 × 10²¹ V/m² that passed our other checks, our DFT code's and VASP's sizes differed by over a quarter at 17 of 48 sites of Ni and 12 of 44 of Ir, against 4% of all others.", "At Ni1, Ni2 and Sn, a coarser mesh of k-points may change the gradient by up to a quarter, or by 0.04 × 10²¹ V/m² where it is small."]}, "run_times": {"this_property": ["Our DFT code, r²SCAN single point with electric field gradients (7 atoms, 4,356 k-points): 16 s on 16 vCPUs (AMD EPYC).", "Our DFT code, r²SCAN single point with electric field gradients (7 atoms, 2,016 k-points): 20 s on 4 vCPUs (AMD EPYC).", "Our DFT code, r²SCAN single point (7 atoms, 968 k-points): 18 s on 4 vCPUs (AMD EPYC).", "Together these used 6.8 vCPU-minutes."]}}